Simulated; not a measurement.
{"formula": "Rb3ZnBr5", "space_group": "Pnma", "property": "electric field gradients and quadrupole couplings", "method": {"name": "r²SCAN+rVV10", "program": "dft", "known_error": "In our tests on 74 crystals, 83 quadrupole couplings of various elements lay typically 10% from the measured ones, and within 25% four times in five, though small ones can be far off."}, "notes": ["The gradients are for atoms at rest. Vzz is the tensor's principal value of largest size. A coupling is the size of eQVzz/h, for the isotope's tabulated quadrupole moment Q (Stone, IAEA, INDC(NDS)-0833, 2021). A site's number counts its element's sites in the structure's order.", "The remaining notes are on the crystal's structure and ground state.", "The gap of a halide in r²SCAN+rVV10 is typically 25 to 35% too narrow, by our tests."], "values": {"sites": {"Rb1": {"Vzz_1e21_V_per_m2": -1.2, "asymmetry": 0.14, "isotope": "87Rb", "quadrupole_coupling_size_MHz": 3.88, "highest_NQR_line_MHz": 1.95}, "Rb2": {"Vzz_1e21_V_per_m2": -1.95, "asymmetry": 0.25, "isotope": "87Rb", "quadrupole_coupling_size_MHz": 6.31, "highest_NQR_line_MHz": 3.19}, "Zn": {"Vzz_1e21_V_per_m2": 1.16, "asymmetry": 0.75, "isotope": "67Zn", "quadrupole_coupling_size_MHz": 3.43, "highest_NQR_line_MHz": 0.946}, "Br1": {"Vzz_1e21_V_per_m2": 21.5, "asymmetry": 0.18, "Vzz_axis": "towards a neighbouring Zn", "isotope": "79Br", "quadrupole_coupling_size_MHz": 160, "highest_NQR_line_MHz": 80.5}, "Br2": {"Vzz_1e21_V_per_m2": -3.67, "asymmetry": 0.08, "Vzz_axis": "at 60° to its shortest bond (to Rb)", "isotope": "79Br", "quadrupole_coupling_size_MHz": 27.4, "highest_NQR_line_MHz": 13.7}, "Br3": {"Vzz_1e21_V_per_m2": 19.9, "asymmetry": 0.16, "Vzz_axis": "towards a neighbouring Zn", "isotope": "79Br", "quadrupole_coupling_size_MHz": 149, "highest_NQR_line_MHz": 74.7}, "Br4": {"Vzz_1e21_V_per_m2": 21.8, "asymmetry": 0.06, "Vzz_axis": "towards a neighbouring Zn", "isotope": "79Br", "quadrupole_coupling_size_MHz": 163, "highest_NQR_line_MHz": 81.3}}}, "structure": {"cell": {"a": 8.946, "b": 10.442, "c": 13.182}, "sites": [["Rb", "4c", 0.0844, 0.25, 0.0473], ["Rb", "8d", 0.0825, 0.0168, 0.3281], ["Zn", "4c", 0.1898, 0.25, 0.607], ["Br", "4c", 0.1339, 0.25, 0.7849], ["Br", "4c", 0.3299, 0.25, 0.2658], ["Br", "4c", 0.4614, 0.25, 0.9904], ["Br", "8d", 0.1874, 0.5547, 0.0632]], "relaxed_in": "r²SCAN+rVV10", "starting_structure": "a calculated one from the Materials Project"}, "ground_state": {"method": "r²SCAN+rVV10", "program": "dft", "energy_above_hull_meV_per_atom": 0, "magnetic_order": "none"}, "notes_on_the_results": {"notes": ["By Löwdin's projections, Br1's p orbital along the axis of Vzz holds 1.79 electrons, and the two across it 1.95 each on average; Br3's p orbital along the axis of Vzz holds 1.80 electrons, and the two across it 1.95 each on average; Br4's p orbital along the axis of Vzz holds 1.79 electrons, and the two across it 1.95 each on average. These counts move charge from anions to cations, so they compare only between sites with like neighbours, and to about 0.03 electron. In our tests an imbalance of under 0.2 electron followed the gradient poorly."]}, "run_times": {"this_property": ["r²SCAN+rVV10 single point with electric field gradients (36 atoms, 36 k-points): 27 s on 16 vCPUs (AMD EPYC).", "r²SCAN+rVV10 single point (36 atoms, 36 k-points): 40 s on 16 vCPUs (AMD EPYC).", "Together these used 18 vCPU-minutes."]}}